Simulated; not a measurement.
{"formula": "KHgICl2", "space_group": "P2_1/m", "property": "relaxed structure and formation energy", "method": {"name": "r²SCAN+rVV10", "program": "dft"}, "notes": ["The values with spin–orbit coupling rest on a further run, with no atom moved. All the others leave it out.", "The hull is built from a list of measured and predicted phases of these elements, in the same method. Most of those were relaxed by a learned potential and then loosely by DFT, which in a few left the potential's cell as it was.", "A label such as Cl1 counts that element's sites, in the structure's order.", "The formation energy is relative to bcc K, solid Hg, solid I₂ and Cl₂ molecules.", "Our list of phases has no other structure of this formula, so none was compared.", "The gap of a halide in r²SCAN+rVV10 is typically 25 to 35% too narrow, by our tests.", "With spin–orbit coupling a gap in r²SCAN+rVV10 is usually too narrow, so it needn't be nearer the real one than the gap without."], "values": {"formation_energy_eV_per_atom": -1.229, "energy_above_hull_meV_per_atom": 58, "cohesive_energy_eV_per_atom": 2.38, "band_gap_eV": 2.81, "gap_is_direct": false, "least_direct_gap_eV": 2.84, "density_g_per_cm3": 4.24, "volume_Å3_per_atom": 34.24, "magnetic_order": "none", "formation_energy_with_spin_orbit_eV_per_atom": -1.225, "band_gap_with_spin_orbit_eV": 2.61, "least_direct_gap_with_spin_orbit_eV": 2.63, "dimensions_of_bonding": 3, "is_polar": false, "nearest_neighbours_Å": {"Hg–Cl": 2.5, "Hg–I": 2.66, "K–Cl": 3.11}, "neighbours": {"K": "4 Cl (1 at 3.11, 2 at 3.12 and 1 at 3.19 Å) and 3 I (1 at 3.58 and 2 at 3.82 Å) [distorted KCl₄I₃ pentagonal bipyramid]", "Hg": "4 Cl (1 at 2.50, 1 at 2.55 and 2 at 2.97 Å) and 1 I at 2.66 Å", "I": "1 Hg at 2.66 Å and 3 K (1 at 3.58 and 2 at 3.82 Å)", "Cl1": "1 Hg at 2.55 Å and 3 K (2 at 3.12 and 1 at 3.19 Å)", "Cl2": "3 Hg (1 at 2.50 and 2 at 2.97 Å) and 1 K at 3.11 Å"}, "shortest_distances_of_other_pairs_Å": {"K–Hg": 3.93}, "lowest_mixture_of_other_formulas": [{"formula": "K4HgCl6", "space_group": "R-3c", "share_of_atoms": 0.367, "formation_energy_eV_per_atom": -1.914, "structure_is_by_analogy": true}, {"formula": "KHgCl3", "space_group": "Pnma", "share_of_atoms": 0.333, "formation_energy_eV_per_atom": -1.458, "structure_is_by_analogy": true}, {"formula": "HgI2", "space_group": "Cmc2_1", "share_of_atoms": 0.3, "formation_energy_eV_per_atom": -0.332, "structure_is_from": "the Materials Project"}], "energy_above_that_mixture_meV_per_atom": 58}, "structure": {"cell": {"a": 7.428, "b": 5.862, "c": 7.868, "beta": 88.57}, "sites": [["K", "2e", 0.2439, 0.25, 0.1306], ["Hg", "2e", 0.1205, 0.25, 0.6475], ["I", "2e", 0.4682, 0.25, 0.7222], ["Cl", "2e", 0.8966, 0.25, 0.8992], ["Cl", "2e", 0.9237, 0.25, 0.3936]], "relaxed_in": "r²SCAN+rVV10", "before_relaxation": {"source": "a calculated one from the Alexandria database", "space_group": "P2_1/m", "cell": {"a": 7.759, "b": 6.085, "c": 8.6, "beta": 93.8}, "sites": [["K", "2e", 0.2176, 0.25, 0.1259], ["Hg", "2e", 0.1212, 0.25, 0.6429], ["I", "2e", 0.4513, 0.25, 0.7597], ["Cl", "2e", 0.9063, 0.25, 0.8653], ["Cl", "2e", 0.9439, 0.25, 0.3895]]}}, "notes_on_the_results": {"notes": ["DFT reaches this structure both by itself and after a learned potential has taken the relaxation's first steps. No distortion of lower symmetry was looked for, except any that an order of spins or orbitals brings, so the crystal may be unstable against one.", "Through its 1 I and 4 Cl, Hg shares edges with 2 Hg, and corners with 2 Hg (Hg–Cl–Hg 162°). That count leaves out K.", "No moments survive from a start with parallel spins.", "The band gap is indirect, from a point near k = (0.32, 0.03, 0.09) to Γ. At their nearest, the two edges' k-points lie 0.28 Å⁻¹ apart. The least direct gap lies at Γ. Here k is in the reciprocal axes of the conventional cell."], "on_the_method": {"known_error": "On compounds with a large volume per atom in our tests, it missed measured formation enthalpies by 0.06 eV per atom and volumes by 1.7% on average. Its competing phases and elements may have used any of our builds. Put on one zero, their energies agreed within 0.13 meV per atom in nine of ten, but about one magnetic run in fifty ended in another state."}}, "run_times": {"relaxation_and_ground_state": ["The learned potential PET-MAD, first guess at the structure, which DFT may not use (10 atoms): 15 s on 4 vCPUs (AMD EPYC).", "r²SCAN+rVV10 single point, 3 runs (10 atoms, 24 k-points): from 8 s to 20 s (spin-polarised) on 4 vCPUs (Intel Xeon), summing to 47 s.", "r²SCAN+rVV10 single point (10 atoms, 120 k-points): 6 s on 16 vCPUs (Intel Xeon).", "r²SCAN+rVV10 relaxation (10 atoms, 24 k-points, 11 steps): 19 s on 16 vCPUs (Intel Xeon).", "r²SCAN+rVV10 relaxation, 2 runs (10 atoms): 10 s (24 k-points, 2 steps) and 22 s (18 k-points, 6 steps) on 4 vCPUs (Intel Xeon).", "r²SCAN+rVV10 single point with band energies (10 atoms, 36 k-points, bands at 75 k-points): 12 s on 16 vCPUs (Intel Xeon).", "r²SCAN+rVV10 single point with band energies, 2 runs (10 atoms, 36 k-points): 11 s (bands at 11 k-points) and 11 s (bands at 10 k-points) on 4 vCPUs (Intel Xeon).", "r²SCAN+rVV10+SOC single point with band energies, 2 runs (10 atoms, 24 k-points): 16 s (bands at 15 k-points) and 18 s (with a search for the band edges over many further k-points) on 16 vCPUs (Intel Xeon).", "Together these used 27 vCPU-minutes."]}}